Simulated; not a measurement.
{"formula": "Rb3Rh2IrSe6", "space_group": "C2/m", "property": "spin–orbit splittings at the band edges", "method": {"name": "r²SCAN with spin–orbit coupling", "program": "dft", "known_error": "In our tests on 11 semiconductors with no atom heavier than tellurium, r²SCAN's split-off energies were typically 5% under the measured ones (in Carrier and Wei, arXiv:cond-mat/0403409), while its gaps are usually too narrow, and its spin splittings have had only one test against measurement (Sakano et al., arXiv:1205.3005)."}, "notes": ["The bands, and so the gap, were made self-consistent with spin–orbit coupling, with no atom moved.", "The crystal has an inversion, which with time reversal keeps every level twofold, so no band's spins are split.", "Coordinates of k are in the reciprocal axes of the conventional cell."], "structure": {"cell": {"a": 6.728, "b": 11.653, "c": 7.71, "beta": 106.93}, "sites": [["Rb", "2a", 0, 0, 0], ["Rb", "4g", 0, 0.3332, 0], ["Rh", "4h", 0, 0.1667, 0.5], ["Ir", "2d", 0, 0.5, 0.5], ["Se", "4i", 0.221, 0, 0.6618], ["Se", "8j", 0.2205, 0.3335, 0.6617]], "relaxed_in": "r²SCAN", "starting_structure": "a calculated one from the Alexandria database"}, "values": {"r²SCAN_gap_without_the_coupling_eV": 1.06, "r²SCAN_gap_with_the_coupling_eV": 1.01, "valence_top_at": "near k = (0.18, 0.4, 0.34)", "conduction_bottom_at": "near k = (0.25, 0.75, 0.17)", "valence_spin_splitting_meV": 0, "valence_spin_splitting_coefficient_α_eV_Å": 0, "conduction_spin_splitting_meV": 0, "conduction_spin_splitting_coefficient_α_eV_Å": 0}, "ground_state": {"method": "r²SCAN", "program": "dft", "energy_above_hull_meV_per_atom": 0, "magnetic_order": "none"}, "notes_on_the_results": {"notes": ["Without the coupling, neither edge is a threefold level that lies clear of the other bands, so no split-off energy is given.", "The remaining notes are on the crystal's structure and ground state.", "At its size, the gap in r²SCAN is typically 20 to 40% too narrow, by our tests, and can be under half the real one."]}, "run_times": {"this_property": ["r²SCAN+SOC single point with band energies (12 atoms, 32 k-points, with a search for the band edges over many further k-points): 12 s on 16 vCPUs (AMD EPYC)."]}}